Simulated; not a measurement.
{"material": "WSeS on ZrSSe", "family": "stacked monolayers of transition-metal dichalcogenides", "design": {"first": "ZrSSe", "second": "WSeS"}, "what": "The band offsets of one monolayer on another. The barrier for an electron is the second sheet's conduction edge less the first's, and for a hole the first's valence edge less the second's. Where a sheet's two faces are of different elements, the one named last faces the other sheet. A polar sheet's free structure may be given either way up. No sheet's stability was tested. Structures are Cartesian, in Å.", "method": "Each free sheet is relaxed in r²SCAN+rVV10 within its structure type, after a rough relaxation in PBEsol. Its band edges against the vacuum are HSE06's, with r²SCAN's shift by spin–orbit coupling. A slightly strained common cell, relaxed in r²SCAN+rVV10, adds the dipole that joining makes. It stands for a twisted or incommensurate stack, on which the spacing and binding depend. The sheets' mixing of states and screening of each other are left out, as are excitons, and an alloy is one ordered cell. All is in VASP, without spin polarisation.", "check_against_measurements": {"summary": "Five measured barriers for electrons, all between dichalcogenides of Mo, W or Pt, were missed by 0.07 eV on average, and the difference between two that share a sheet by 0.13 eV, against 0.29 for predicting no change. Three are differences of excitons' energies that neglect their binding, so are probably too small (Baranowski 2017, Catanzaro 2023, Zhao 2024), one is converted from a valence offset (Li 2021, with Goryca 2019's gaps), and the only one from tunnelling spectra was missed by 0.26 eV (Zhang 2025). No polar sheet, no sheet of Zr, Hf or Pd, and no gap or binding energy was checked.", "properties": {"barrier for electrons": {"bar": "missed, with only five measured junctions and four independent changes, where it asks for six of each (their error in a change was 0.13 eV, against 0.29 for predicting none)", "least_change_taken_as_resolved": "0.3 eV"}}, "failed": {"barrier for holes": "an error in a change of 1.12 eV, against a bar of 0.35 and 1.07 for predicting no change, mostly through three doubtful measurements among nine"}}, "first": {"name": "ZrSSe", "formula": "ZrSeS", "structure_type": "octahedra, like CdI₂", "edges_against_the_facing_vacuum_eV": {"r2SCAN": {"valence": -6.253, "conduction": -5.174}, "HSE06": {"valence": -6.505, "conduction": -5.016}, "HSE06_with_spin_orbit_shift": {"valence": -6.389, "conduction": -5.012}}, "edges_in_this_cell's_zone": ["Γ", "M"], "gap_eV": 1.376, "least_direct_gap_eV": 1.981, "vacuum_rise_from_far_to_facing_side_eV": 0.084, "before_relaxing": {"symbols": ["S", "Zr", "Se"], "cell": [[3.6751, 0.0, 0.0], [-1.83755, 3.18273, 0.0], [0.0, 0.0, 17.151943]], "positions": [[-0.0, 2.12182, 7.0], [0.0, 0.0, 8.450097], [1.83755, 1.06091, 10.151943]]}, "relaxed": {"symbols": ["S", "Zr", "Se"], "cell": [[3.73564, 0.0, 0.0], [-1.86782, 3.235159, 0.0], [0.0, 0.0, 17.006284]], "positions": [[-0.0, 2.156773, 7.0], [-0.0, 0.0, 8.38677], [1.86782, 1.078386, 10.006284]]}}, "second": {"name": "WSeS", "formula": "WSeS", "structure_type": "trigonal prisms, like MoS₂", "edges_against_the_facing_vacuum_eV": {"r2SCAN": {"valence": -5.966, "conduction": -4.127}, "HSE06": {"valence": -6.168, "conduction": -3.981}, "HSE06_with_spin_orbit_shift": {"valence": -5.938, "conduction": -4.034}}, "edges_in_this_cell's_zone": ["K", "K"], "gap_eV": 1.904, "least_direct_gap_eV": 1.904, "vacuum_rise_from_far_to_facing_side_eV": 0.709, "before_relaxing": {"symbols": ["S", "W", "Se"], "cell": [[3.1702, 0.0, 0.0], [-1.5851, 2.745474, 0.0], [0.0, 0.0, 17.387262]], "positions": [[0.0, 1.830316, 7.0], [0.0, 0.0, 8.583144], [0.0, 1.830316, 10.387262]]}, "relaxed": {"symbols": ["S", "W", "Se"], "cell": [[3.237731, 0.0, 0.0], [-1.618866, 2.803957, 0.0], [0.0, 0.0, 17.230382]], "positions": [[-0.0, 1.869305, 7.0], [-0.0, 0.0, 8.529773], [-0.0, 1.869305, 10.230382]]}}, "alignment": "type II, with electrons in ZrSSe and holes in WSeS, 0.98 eV apart", "barriers_from_first_into_second_eV": {"electron": 0.925, "hole": -0.397}, "stack": {"principal_strains": [[0.0004, 0.0004], [-0.0004, -0.0004]], "spacing_A": 3.36, "rigid_binding_meV_per_A2": 15.6, "rise_of_second_sheet_by_the_dipole_eV": -0.053, "before_relaxing": {"symbols": ["S", "Zr", "Se", "S", "Zr", "Se", "S", "Zr", "Se", "S", "W", "Se", "S", "W", "Se", "S", "W", "Se", "S", "W", "Se"], "cell": [[6.472891, 0.0, 0.0], [-3.236445, 5.605687, 0.0], [0.0, 0.0, 23.575666]], "positions": [[2.157631, 3.737125, 7.0], [0.0, 3.737125, 8.38677], [1.078815, 1.868562, 10.006284], [2.157631, 0.0, 7.0], [0.0, 0.0, 8.38677], [-2.15763, 3.737125, 10.006284], [-1.078815, 1.868562, 7.0], [3.236445, 1.868562, 8.38677], [4.31526, 0.0, 10.006284], [0.31, 2.038562, 13.345284], [-1.308222, 2.972844, 14.875057], [0.31, 2.038562, 16.575666], [3.546446, 2.038562, 13.345284], [1.928223, 2.972844, 14.875057], [3.546446, 2.038562, 16.575666], [-1.308222, 4.841406, 13.345284], [0.31, 0.17, 14.875057], [-1.308222, 4.841406, 16.575666], [1.928223, 4.841406, 13.345284], [3.546445, 0.17, 14.875057], [1.928223, 4.841406, 16.575666]]}, "relaxed": {"symbols": ["S", "Zr", "Se", "S", "Zr", "Se", "S", "Zr", "Se", "S", "W", "Se", "S", "W", "Se", "S", "W", "Se", "S", "W", "Se"], "cell": [[6.472891, 0.0, 0.0], [-3.236445, 5.605687, 0.0], [0.0, 0.0, 23.596095]], "positions": [[2.157425, 3.737592, 7.00027], [-0.000102, 3.737226, 8.389131], [1.081671, 1.867805, 10.001636], [2.157398, -0.000743, 7.0], [-1.3e-05, 0.000108, 8.389807], [-2.158698, 3.736214, 10.006531], [5.393821, 1.86864, 7.000445], [3.235798, 1.868147, 8.386966], [4.312816, 0.001469, 10.005034], [0.306348, 2.039388, 13.368937], [-1.309292, 2.973717, 14.894532], [0.310363, 2.038829, 16.596095], [3.546095, 2.037217, 13.360957], [1.928262, 2.972264, 14.894542], [3.546862, 2.038865, 16.595376], [-1.306142, 4.843504, 13.362901], [0.310304, 0.170034, 14.894486], [-1.307767, 4.841817, 16.595495], [1.9303, 4.838767, 13.36529], [3.547276, 0.170185, 14.894238], [1.928845, 4.841577, 16.595716]]}}, "run_times": ["r²SCAN+rVV10 relaxation of a free sheet in VASP, on 9×9 k-points (3 atoms): 398 s on 16 vCPUs (AMD EPYC).", "r²SCAN and HSE06 bands of a free sheet in VASP, on 12×12 k-points (3 atoms): 125 s on 16 vCPUs (Intel Xeon).", "r²SCAN bands of a free sheet with spin–orbit coupling in VASP, on 24×24 k-points (3 atoms): 272 s on 16 vCPUs (AMD EPYC).", "r²SCAN+rVV10 relaxation of a free sheet in VASP, on 10×10 k-points (3 atoms): 328 s on 16 vCPUs (Intel Xeon).", "r²SCAN and HSE06 bands of a free sheet in VASP, on 18×18 k-points (3 atoms): 591 s on 16 vCPUs (AMD EPYC).", "r²SCAN bands of a free sheet with spin–orbit coupling in VASP, on 36×36 k-points (3 atoms): 524 s on 16 vCPUs (AMD EPYC).", "r²SCAN+rVV10 search for the stack's spacing in VASP, on 4×4 k-points (21 atoms): 313 s on 16 vCPUs (AMD EPYC).", "r²SCAN+rVV10 relaxation of the stack in VASP, on 4×4 k-points (21 atoms): 426 s on 16 vCPUs (AMD EPYC).", "r²SCAN+rVV10 energy and dipole of the stack in VASP, on 4×4 k-points (21 atoms): 285 s on 16 vCPUs (AMD EPYC).", "r²SCAN+rVV10 energy and dipole of the stack's lower sheet in VASP, on 4×4 k-points (9 atoms): 178 s on 16 vCPUs (AMD EPYC).", "r²SCAN+rVV10 energy and dipole of the stack's upper sheet in VASP, on 4×4 k-points (12 atoms): 309 s on 16 vCPUs (AMD EPYC)."]}